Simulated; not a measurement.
{"formula": "YbAgGe", "space_group": "P-62m", "property": "a calculation that gave no result", "of": "relaxed structure and ground state", "method": {"name": "r²SCAN", "program": "VASP 6.6.1", "in_general": "The crystal is relaxed with density functional theory in VASP, a plane-wave PAW code, using r²SCAN, a meta-GGA functional, with spin. DFT starts from a learned potential's guess (PET-MAD or PET-OMat) where that lies near the starting structure, and from the starting structure too where the guess goes far. A few collinear magnetic orders are tried wherever a moment survives, and the relaxation keeps the starting symmetry unless such an order lowers it. All this is at 0 K, for perfectly ordered crystals, without zero-point energy, spin–orbit coupling, a Hubbard U or long-range dispersion forces. VASP gives the energies, forces and stresses, and our own optimiser moves the atoms and the cell, with the stress corrected for the finite cutoff."}, "notes": ["Its times may leave out other runs that it had begun."], "structure": {"relaxed_in": null, "starting_structure": "a measured one from the Crystallography Open Database", "before_relaxation": {"space_group": "P-62m", "cell": {"a": 7.052, "c": 4.139}, "sites": [["Yb", "3f", 0.4184, 0, 0], ["Ag", "3g", 0.7499, 0, 0.5], ["Ge", "1a", 0, 0, 0], ["Ge", "2d", "1/3", "2/3", 0.5]]}}, "notes_on_the_results": {"notes": ["It was stopped before it finished."]}, "run_times": {"this_calculation": ["VASP, r²SCAN single point, 6 runs (9 atoms, light settings): from 6.6 min (200 k-points) to 56 min (288 k-points, spin-polarised) on 4 vCPUs, summing to 2.5 h.", "VASP, r²SCAN single point, 8 runs (spin-polarised): from 18 min (18 atoms, 100 k-points, light settings) to 5.5 h (18 atoms, 144 k-points, light settings) on 16 vCPUs, summing to 19 h.", "The learned potential PET-OMat, finite-difference Hessian to precondition DFT's relaxation, 4 runs: from 8 s to 10 s (both of those: 18 atoms) on 4 vCPUs (AMD EPYC), summing to 37 s.", "VASP, r²SCAN relaxation, 2 runs (9 atoms, spin-polarised): 94 min (360 k-points, 7 steps) and 1.8 h (112 k-points, 10 steps) on 16 vCPUs.", "VASP, r²SCAN relaxation (18 atoms, 60 k-points, spin-polarised, 3 steps): 8.8 h on 32 vCPUs (AMD EPYC).", "VASP, r²SCAN relaxation, unfinished (18 atoms, 180 k-points, spin-polarised): 5.0 h on 32 vCPUs (AMD EPYC).", "Together these used 803 vCPU-hours."]}}